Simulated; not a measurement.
{"formula": "SrAu4Sb", "space_group": "F-43m", "property": "plasma frequency and Fermi velocity", "method": {"name": "r²SCAN", "program": "The DFT code and BoltzTraP2 26.3.1", "known_error": "In our tests on 28 metals, its plasma frequencies missed the measured ones by 13% in the median and were mostly too high, most of all in the magnets Fe and FeSn, at 1.7 and 2.6 times the measured."}, "notes": ["BoltzTraP2 interpolated the bands from 72 irreducible k-points. The sums over the Fermi surface are at 300 K, without spin–orbit coupling. The plasma frequency is Drude's, unscreened. All electrons are taken to have one mean free path λ, which isn't calculated. Correlations that make electrons heavier are left out."], "structure": {"cell": {"a": 8.042}, "sites": [["Sr", "4a", 0, 0, 0], ["Au", "16e", 0.6252, 0.6252, 0.6252], ["Sb", "4c", 0.25, 0.25, 0.25]], "relaxed_in": "r²SCAN", "starting_structure": "a calculated one from the Alexandria database"}, "values": {"plasma_frequency_eV": 3.53, "rms_fermi_velocity_1e5_m_per_s": 5.49, "resistivity_times_mean_free_path_1e-16_ohm_m2": 22.0}, "ground_state": {"method": "r²SCAN", "program": "dft", "energy_above_hull_meV_per_atom": 93, "magnetic_order": "none"}, "notes_on_the_results": {"notes": ["On their own k-mesh, these sums have 0.34 states per eV and atom at the Fermi level."]}, "run_times": {"this_property": ["r²SCAN single point with band energies, 2 runs (6 atoms, 7×7×7 k-mesh): 11 s (bands at 29 k-points) and 16 s (bands at 72 k-points) on 4 vCPUs (AMD EPYC).", "r²SCAN single point with band energies (6 atoms, 7×7×7 k-mesh, bands at 320 k-points): 17 s on 16 vCPUs (AMD EPYC).", "BoltzTraP2, band interpolation and Boltzmann transport, 2 runs (6 atoms, 1 band): 4 s (29 irreducible k-points) and 4 s (72 irreducible k-points) on 4 vCPUs (AMD EPYC).", "Together these used 6.9 vCPU-minutes."]}}